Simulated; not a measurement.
{"formula": "WAl12", "space_group": "Im-3", "property": "lattice thermal conductivity", "of": {"temperature_K": 300}, "method": {"name": "the phonons' Boltzmann equation with three-phonon, four-phonon and isotope scattering but none by electrons, and wave-like tunnelling between branches, on forces from r²SCAN", "program": "The DFT code, phono3py 4.13 and FourPhonon 1.3, with our own scripts for the force constants", "known_error": "In our test on six metals, against the lattice's part in published calculations that have the electrons' scattering, three came within 15% and three were about 2 to 4 times too high, and four carbides and nitrides that we checked for their high values were 4 to 9 times too high."}, "notes": ["The conductivity is a mean over directions, for the perfect lattice as it is at 0 K, whether or not that survives to this temperature.", "The force constants were fitted to the forces in 60 randomly displaced supercells, without the long-range forces of Born charges, which need a gap.", "In r²SCAN the crystal has no gap, or one of under 0.1 eV. Heat that electrons carry, which is most of a good metal's, is left out, and so is their scattering of phonons. In our test, InAs, InSb and black phosphorus, whose calculated gaps are under 0.1 eV, came within 13% of their measured conductivities. Cu, TiC and θ-TaN came within 15% of the lattice's part in published calculations that have that scattering, but W was 4 times as high. Al was about 2 to 3.5 times as high as published even without it.", "The strongest bonds set the cubic forces' share, which says little of a loosely held atom.", "The carriers' medians are weighted by the heat that each mode carries, and that of the free path needn't be the product of the other two. These medians follow whichever modes still carry the heat, so more scattering can raise them.", "Branches are counted from the lowest at each wavevector.", "The phonons' mesh has 729 wavevectors, and a listed mode's share of the heat is that of all its equivalent wavevectors together. The modes nearest Γ also stand for the longer waves that the mesh misses, so their shares, and those of the lowest frequencies, depend on the mesh.", "Tunnelling between branches is in the conductivity, and is left out of the shares of the heat and of the medians. Tunnelling isn't calculated again for any figure in grains, with one isotope or without four-phonon scattering.", "The grains' walls are taken to scatter every phonon.", "The heat capacity and the diffusivity too are the vibrations' alone.", "The supercells' electrons are smeared by 0.2 eV, which weakens any anomaly that comes from the Fermi surface.", "Wavevectors q are in the reciprocal axes of the conventional cell.", "The values leave out spin–orbit coupling."], "structure": {"cell": {"a": 7.539}, "sites": [["W", "2a", 0, 0, 0], ["Al", "24g", 0, 0.1869, 0.3075]], "relaxed_in": "r²SCAN", "starting_structure": "a calculated one from the Materials Project"}, "values": {"conductivity_W_per_m_K": 5.2, "isotopically_pure_conductivity_W_per_m_K": 5.2, "conductivity_in_100_nm_grains_W_per_m_K": 3.8, "lattice_thermal_diffusivity_mm2_per_s": 2.3, "isochoric_heat_capacity_MJ_per_m3_K": 2.25, "heat_carriers": {"median_free_path_nm": 23, "median_speed_km_per_s": 3.5, "median_lifetime_ps": 6.1, "percent_of_heat_capacity_that_carries_half_the_heat": 1.0}, "frequency_below_which_heat_is_carried_cm-1": {"50%": 78, "90%": 244}, "percent_of_heat_by_frequency_cm-1": {"0 to 50": 33, "50 to 100": 31, "100 to 150": 12, "150 to 200": 5, "200 to 250": 10, "250 to 300": 7, "over 300": 2}, "percent_of_heat_by_branch": {"1": 19, "2": 26, "3": 29, "4": 1, "5": 1, "6": 1, "7 to 39": 24}, "modes_that_carry_the_most_heat": [{"branch": 3, "at": "q = (1/9, 1/9, 0)", "equivalent_wavevectors": 12, "frequency_cm-1": 46, "speed_km_per_s": 6.5, "lifetime_ps": 22, "percent_of_heat": 10.7}, {"branch": 2, "at": "q = (1/9, 1/9, 0)", "equivalent_wavevectors": 12, "frequency_cm-1": 29, "speed_km_per_s": 4.0, "lifetime_ps": 40, "percent_of_heat": 7.7}, {"branch": 3, "at": "q = (2/9, 1/9, 1/9)", "equivalent_wavevectors": 24, "frequency_cm-1": 78, "speed_km_per_s": 5.9, "lifetime_ps": 9.2, "percent_of_heat": 5.5}, {"branch": 1, "at": "q = (1/9, 1/9, 0)", "equivalent_wavevectors": 12, "frequency_cm-1": 27, "speed_km_per_s": 3.8, "lifetime_ps": 31, "percent_of_heat": 5.2}, {"branch": 2, "at": "q = (2/9, 1/9, 1/9)", "equivalent_wavevectors": 24, "frequency_cm-1": 48, "speed_km_per_s": 3.7, "lifetime_ps": 13, "percent_of_heat": 3.1}, {"branch": 1, "at": "q = (2/9, 1/9, 1/9)", "equivalent_wavevectors": 24, "frequency_cm-1": 47, "speed_km_per_s": 3.5, "lifetime_ps": 12, "percent_of_heat": 2.7}, {"branch": 3, "at": "q = (2/9, 2/9, 0)", "equivalent_wavevectors": 12, "frequency_cm-1": 88, "speed_km_per_s": 5.6, "lifetime_ps": 8.4, "percent_of_heat": 2.1}, {"branch": 3, "at": "q = (2/9, 0, 0)", "equivalent_wavevectors": 6, "frequency_cm-1": 63, "speed_km_per_s": 6.0, "lifetime_ps": 9.8, "percent_of_heat": 1.7}], "heat_capacity_weighted_anharmonic_linewidth_percent_of_frequency": 1.4, "cubic_forces_at_classical_thermal_displacements_percent_of_harmonic": 18, "four_phonon_percent_of_heat_carrying_phonons_scattering": 6, "tunnelling_percent_of_conductivity": 7}, "ground_state": {"method": "r²SCAN", "program": "dft", "energy_above_hull_meV_per_atom": 17, "magnetic_order": "none"}, "notes_on_the_results": {"notes": ["The conductivity would be 6% higher without four-phonon scattering, and unchanged in the relaxation-time approximation.", "Our own correction for the longest sound waves, which phono3py's mesh samples poorly, gives 12% of the conductivity.", "A separate calculation of its harmonic spectrum, by frozen waves, found no imaginary mode at its own wavevectors."]}, "run_times": {"this_property": ["Drawing of randomly displaced supercells: 1 s on 4 vCPUs (AMD EPYC).", "r²SCAN single point, 64 runs: from 8 s (39 atoms, 36 k-points) to 48 s (65 atoms, 72 k-points) on 16 vCPUs, summing to 22 min.", "phono3py and FourPhonon, phonon Boltzmann transport with three-phonon scattering and randomly sampled four-phonon processes, after a fit of force constants to given forces (13 atoms, 729 three-phonon q-points): 2.1 min on 16 vCPUs (AMD EPYC).", "Together these used 6.4 vCPU-hours."]}}